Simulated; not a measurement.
{"formula": "TaC2H6TeCl5", "space_group": "Cmc2_1", "property": "band gap", "method": {"name": "HSE06, without phonons or spin–orbit coupling, but for the values that name the coupling", "program": "dft", "known_error": ""}, "notes": ["The change that spin–orbit coupling makes to the gap is from HSE06 made self-consistent with it."], "values": {"band_gap_eV": 2.71, "gap_type": "direct", "valence_top_at": "Γ", "conduction_bottom_at": "Γ", "least_direct_gap_eV": 2.71, "band_gap_with_spin_orbit_eV": 2.6, "least_direct_gap_with_spin_orbit_eV": 2.6}, "structure": {"cell": {"a": 8.055, "b": 11.981, "c": 10.759}, "sites": [["Ta", "4a", 0, 0.2101, 0], ["C", "8b", 0.1923, 0.4536, 0.205], ["H", "8b", 0.1654, 0.3877, 0.2717], ["H", "8b", 0.1921, 0.4643, 0.7481], ["H", "8b", 0.1904, 0.0619, 0.6582], ["Te", "4a", 0, 0.4516, 0.0686], ["Cl", "4a", 0, 0.0221, 0.9511], ["Cl", "4a", 0, 0.1815, 0.2142], ["Cl", "4a", 0, 0.2731, 0.7941], ["Cl", "8b", 0.2137, 0.2643, 0.5033]], "relaxed_in": "r²SCAN+rVV10", "starting_structure": "a measured one from the Crystallography Open Database"}, "ground_state": {"method": "r²SCAN+rVV10", "program": "dft", "energy_above_hull_meV_per_atom": 48, "band_gap_eV": 2.04, "band_gap_with_spin_orbit_eV": 1.93, "magnetic_order": "none"}, "run_times": {"this_property": ["HSE06 single point with band energies (30 atoms, 24 k-points, bands at 2 k-points): 33 s on 32 vCPUs (Intel Xeon).", "HSE06 single point with band energies (30 atoms, 8 k-points, bands at 2 k-points): 20 s on 16 vCPUs (AMD EPYC).", "HSE06+SOC single point with band energies (30 atoms, 8 k-points, bands at 2 k-points): 2.7 min on 32 vCPUs (Intel Xeon).", "Together these used 1.8 vCPU-hours."]}}